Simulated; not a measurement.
{"formula": "Ra2CuAmO6", "space_group": "I4/mmm", "property": "relaxed structure and formation energy", "method": {"name": "r²SCAN", "program": "dft", "known_error": "On compounds of Pa to Cm in our tests, with or without rVV10, it missed over 50 measured formation enthalpies by 0.07 to 0.08 eV per atom and 147 volumes by 2.2% on average."}, "notes": ["DFT took every step of the relaxation. No distortion of lower symmetry was looked for, except any that an order of spins or orbitals brings, so the crystal may be unstable against one.", "The values with spin–orbit coupling rest on a further run, with no atom moved and the spins started along c. All the others leave it out. With Pa to Cm we haven't tested the coupling's effect on the formation energy against measurement, and it can differ much between functionals and between programs.", "The hull is built from a list of measured and predicted phases of these elements, in the same method. Most of those were relaxed by a learned potential and then loosely by DFT, which in a few left the potential's cell as it was.", "In our tests the cohesive energies of 22 transition metals missed by 0.4 eV per atom on average, and a compound carries its elements' errors in proportion.", "In our tests the cohesive energies of Th to Cm missed by up to 1 eV per atom.", "The density takes Am's mass number as 243.", "A label such as O1 counts that element's sites, in the structure's order.", "Nearly all the compounds of Am and Ra from which the hull is built are copies of like elements' compounds, so a missing competing phase is likelier than usual.", "A partly filled 5f shell has several states in r²SCAN, and a calculation can end in one that is up to 0.1 eV per atom above the lowest, with another gap and another ranking of the magnetic orders. In our tests against measurement, r²SCAN bound trivalent americium too weakly, by about 0.8 eV for each Am atom, and tetravalent by 0.4. So it can make americium divalent where it really isn't.", "The moments on americium are the spins alone, without the orbital moment. In trivalent americium, the usual kind, the orbital moment cancels the spin, so americium may really have no moment.", "Radium and americium have no stable isotopes, so this crystal is radioactive.", "Its gap is called direct or indirect in the zone of the magnetic cell, which is twice as large as the crystal's primitive cell and folds its bands. r²SCAN puts the filled 5f levels of americium too high and the empty ones too low, so the real gap may be much wider than r²SCAN's, as it was by 1.5 to 2 eV in our tests of three dioxides.", "r²SCAN can choose the wrong magnetic order, or give one to a crystal that really has none."], "structure": {"cell": {"a": 5.789, "c": 9.08}, "sites": [["Ra", "4d", 0, 0.5, 0.25], ["Cu", "2a", 0, 0, 0], ["Am", "2b", 0, 0, 0.5], ["O", "4e", 0, 0, 0.2829], ["O", "8h", 0.2381, 0.2381, 0]], "relaxed_in": "r²SCAN", "before_relaxation": {"source": "a guess, made by putting other elements into another crystal's structure, with its cell estimated from like compounds, by learned potentials and a fit to DFT's volumes", "left_out_as_compressed": true, "compared_with": "the relaxed cell, which is over 3% larger"}}, "values": {"formation_energy_eV_per_atom": -2.292, "energy_above_hull_meV_per_atom": 0, "cohesive_energy_eV_per_atom": 4.91, "band_gap_eV": 0.45, "gap_is_direct": false, "least_direct_gap_eV": 0.55, "density_g_per_cm3": 9.33, "volume_Å3_per_atom": 15.22, "magnetic_order": "antiferromagnetic", "kind_of_order_is_decided_in_this_method": true, "net_moment_μB_per_formula_unit": 0.0, "formation_energy_with_spin_orbit_eV_per_atom": -2.365, "band_gap_with_spin_orbit_eV": 0.42, "dimensions_of_bonding": 3, "is_polar": false, "nearest_neighbours_Å": {"Cu–O": 1.95, "Am–O": 1.97, "Ra–O": 2.91}, "neighbours": {"Ra": "12 O (4 at 2.91 and 8 at 3.06 Å) [RaO₁₂ cuboctahedron]", "Cu": "6 O (4 at 1.95 and 2 at 2.57 Å)", "Am": "6 O (2 at 1.97 and 4 at 2.14 Å) [AmO₆ octahedron]", "O1": "1 Am at 1.97 Å, 1 Cu at 2.57 Å and 4 Ra at 2.91 Å", "O2": "1 Cu at 1.95 Å, 1 Am at 2.14 Å and 4 Ra at 3.06 Å"}, "shortest_distances_of_other_pairs_Å": {"Ra–Cu": 3.68, "Ra–Am": 3.68}, "lowest_mixture_of_other_formulas": [{"formula": "Ra2Cu3O6", "space_group": "P2/m", "share_of_atoms": 0.367, "formation_energy_eV_per_atom": -1.54, "structure_is_by_analogy": true}, {"formula": "Ra2Am2O7", "space_group": "Imma", "share_of_atoms": 0.367, "formation_energy_eV_per_atom": -2.787, "structure_is_by_analogy": true}, {"formula": "Ra2AmO5", "space_group": "C2/c", "share_of_atoms": 0.267, "formation_energy_eV_per_atom": -2.64, "structure_is_by_analogy": true}], "energy_above_that_mixture_meV_per_atom": -2}, "notes_on_the_results": {"notes": ["Through its 12 O, Ra shares faces with 6 Ra, 4 Cu and 4 Am, and corners with 12 Ra. Through its 6 O, Cu shares faces with 8 Ra, and corners with 6 Am. Through its 6 O, Am shares faces with 8 Ra, and corners with 6 Cu.", "The formation energy is relative to bcc Ra, fcc Cu, distorted double hcp Am (antiferromagnetic in r²SCAN, unlike the real metal) and O₂ molecules.", "No other structure of this formula was found to lie lower.", "The relaxed crystal is itself among the listed phases, one built by analogy with a form of Ba₂CuUO₆.", "A distortion to a lower symmetry strains the crystal by up to 0.5% and shifts atoms by up to 0.03 Å, which is averaged out in the structure that is given. Before that averaging, Am has 6 O (2 at 1.97, 2 at 2.11 and 2 at 2.18 Å); Cu has 6 O (2 at 1.93, 2 at 1.97 and 2 at 2.57 Å).", "Spin–orbit coupling changes the gap by at most a third, and on average narrows the direct gaps by under a third of the least one, so the bands are taken not to be inverted by it."]}, "run_times": {"relaxation_and_ground_state": ["r²SCAN single point, 21 runs (spin-polarised): from 14 s (10 atoms, 5×5×5 k-mesh, light settings) to 2.3 min (20 atoms, 64 k-points, light settings) on 4 vCPUs (Intel Xeon), summing to 21 min.", "r²SCAN single point, 23 runs (spin-polarised): from 11 s (10 atoms, 5×5×5 k-mesh, light settings) to 2.5 min (20 atoms, 108 k-points, light settings) on 16 vCPUs, summing to 22 min.", "r²SCAN relaxation, 3 runs (spin-polarised): from 1.7 min (10 atoms, 5×5×5 k-mesh, 11 steps) to 4.4 min (20 atoms, 72 k-points, 12 steps) on 16 vCPUs, summing to 7.9 min.", "r²SCAN single point with band energies, 3 runs (20 atoms, spin-polarised): from 19 s (36 k-points, bands at 13 k-points) to 1.9 min (144 k-points, bands at 102 k-points) on 16 vCPUs, summing to 3.0 min.", "r²SCAN+SOC single point with band energies, 2 runs (20 atoms, 36 k-points): 6.9 min (bands at 13 k-points) and 25 min (with a search for the band edges over many further k-points) on 16 vCPUs (Intel Xeon).", "Together these used 19 vCPU-hours."]}}